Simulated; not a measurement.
{"formula": "Ca3Ge2As4", "space_group": "P2_1/c", "property": "self-trapping of a carrier as a small polaron", "of": {"carrier": "electron"}, "method": {"name": "r²SCAN supercell at one k-point, searched from several distortions in PBEsol, with the carrier's self-interaction avoided by taking its energy from an orbital of the distorted, neutral cell and its forces from a run with a twentieth of it, and corrected for the cell's size", "program": "VASP 6.6.1, with our DFT code for the permittivities, and pydefect 0.10.1 for the correction", "known_error": "In 34 cases in oxides and halides, of which only three were free holes, it agreed with measurement on whether a carrier traps itself."}, "values": {"trapping_energy_eV": 0.0}, "structure": {"cell": {"a": 7.311, "b": 17.932, "c": 7.271, "beta": 111.66}, "sites": [["Ca", "4e", 0.2176, 0.1833, 0.0127], ["Ca", "4e", 0.2556, 0.0583, 0.5115], ["Ca", "4e", 0.2627, 0.5616, 0.5022], ["Ge", "4e", 0.2096, 0.6271, 0.0311], ["Ge", "4e", 0.3185, 0.7409, 0.9205], ["As", "4e", 0.0027, 0.5595, 0.7453], ["As", "4e", 0.03, 0.6862, 0.2238], ["As", "4e", 0.4857, 0.1954, 0.7684], ["As", "4e", 0.4946, 0.0659, 0.2526]], "relaxed_in": "r²SCAN", "starting_structure": "a measured one from the Crystallography Open Database"}, "ground_state": {"method": "r²SCAN", "program": "our DFT code", "energy_above_hull_meV_per_atom": 0, "magnetic_order": "none"}, "notes_on_the_results": {"notes": ["The supercell has 108 atoms, and its images lie 12.1 Å apart. In that cell, at one mean-value k-point, away from Γ, VASP relaxed six starting distortions with PBEsol, and then with r²SCAN the two lowest that stayed localised and the likeliest that didn't. In r²SCAN, at that k-point, the undistorted cell's lowest empty orbital is 40% on Ca, 32% on As and 29% on Ge, counting only what lies within spheres about the atoms, which would miss much of it if it is s-like. The electron's level is the energy of the lowest empty orbital of the distorted, neutral cell.", "A localised electron is only metastable, and costs 0.19 eV more than a free one at the conduction-band bottom. So the trapping energy is given as 0. Its level lies 0.11 eV below that edge, and the distortion costs 0.30 eV.", "20% of its orbital is on one Ge, with 30% in all on three As nearby. The Ge's bond to Ge, of 2.43 Å, lengthens by 0.04 Å, and its 3 bonds to As, of 2.46 Å, lengthen by between 0.06 and 0.09 Å.", "These energies already include pydefect's correction for the cell's small size, mostly for the ions' polarisation beyond it. It lowers the electron's energy by 0.05 eV and deepens its level by 0.10 eV, but those parts depend on the supercell, and only the totals belong to the crystal. The correction uses a high-frequency permittivity of 9.8 to 11.2 by axis, and a static permittivity of 16.3 to 17.7 by axis.", "A starting distortion around a single atom was calculated for Ca and Ge, and for no other element. A lower state may have been missed, since the starting structures covered two of the three sites of Ca and one of the two sites of Ge.", "The remaining notes are on the crystal's structure and ground state.", "At its size, the gap in r²SCAN is typically 20 to 40% too narrow, by our tests, and can be under half the real one."]}, "run_times": {"this_property": ["Our DFT code, r²SCAN single point (36 atoms, 12 k-points): 30 s on 4 vCPUs (AMD EPYC).", "Our DFT code, r²SCAN DFPT Γ-point phonons, permittivity and Born charges with their ground state (36 atoms, 24 k-points, 50-point k-mesh for the density and further k-points of its own for the field's response): 17 min on 16 vCPUs (Intel Xeon).", "pydefect, finite-size charge corrections, 7 runs: 3 to 8 s each on 4 vCPUs, summing to 33 s."]}}